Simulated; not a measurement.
{"property": "core-level binding energies and their shifts (XPS)", "surface": "dried amorphous SiO₂, with strained, exposed Si and 1.4 free OH per nm²", "species": "HfF4 (hafnium tetrafluoride), adsorbed whole. Its Hf is bonded to 3 O of the surface; 1 of its F is bonded to 1 Si of the surface.", "structure_from": "r²SCAN+rVV10 in our DFT code relaxed it, after a search with a learned potential. It's the lowest structure found in which the adsorbate stays whole, but the search also met a lower product of a reaction.", "series": ["Core levels after adsorption of compounds of Hf on dried amorphous SiO₂, with strained, exposed Si and 1.4 free OH per nm², changing the ligands", "Core levels after adsorption of the compounds MF4 on dried amorphous SiO₂, with strained, exposed Si and 1.4 free OH per nm², changing the central atom M", "Core levels after adsorption of HfF4 on amorphous SiO₂, changing how the surface is ended"], "slab": "The slab was cut from a glass that the learned potential PET-MAD-S 1.6 quenched from the melt, and that r²SCAN+rVV10 relaxed to zero stress. Its lower part is held, and the cut bonds there are capped with H or OH. That potential chose which silanols to condense, and annealed the top, and r²SCAN+rVV10 then chose among several forms. Here its cell has 58 O, 29 Si, 8 H, Hf and 4 F in all, on 1.45 nm², which makes 0.69 of the added species per nm². This is one patch of 1.5 nm² of one glass, whose sites differ from each other and from other patches'. It has strained small rings, and hollows about 5 Å deep. Its two silanols are a vicinal pair, with no hydrogen bond. One top Si is strongly flattened, and may be unusually reactive. The clean face is metastable, as a rearranged form of a slab of 95 atoms lies about 2.4 eV lower in r²SCAN+rVV10.", "definition": "A binding energy is the energy that takes one electron out of that atom's core shell, with the other electrons relaxed and the nuclei held, as in the main line of an X-ray photoelectron spectrum (XPS). It counts from the clean face's vacuum level, with the substrate's own lines held where they are on the clean face, as spectra are aligned in practice. A measured spectrum counts from the sample's Fermi level, and so lies several eV lower, so it's the distances between the lines here, the substrate's included, that compare with one. A shift is this line less the other, so that a positive one is a higher binding energy. Its initial-state part is the change in the depth of the shell's Kohn–Sham level without a hole, and its final-state part is the rest, which is negative where the hole is better screened. Satellites, multiplets and vibrations are left out.", "method": "Plane-wave PAW DFT in VASP 6.6.1, in r²SCAN, HSE06 and PBEsol, all on that one structure, with a cutoff of 450 eV, real-space projectors, Gaussian smearing of 0.05 eV, the Γ point, and the Coulomb kernel cut off across the vacuum. The PAW files are O, Si_GW, H, Hf_sv_GW and F. Each energy is the difference of two self-consistent total energies, with and without the hole (ΔSCF). The hole is spherical and has no spin, and the rest of the core is frozen. The runs have no spin. The electron leaves the slab. Our own classical correction turns the thin slab, with a hole in every cell, into a thick solid with one hole. It treats the hole as a charge in a layered dielectric (after Komsa and Pasquarello, Phys. Rev. Lett. 110, 095505, 2013), whose permittivity is the slab's own answer to a field in r²SCAN. With a hole the bands' fillings are held, with few or no empty bands, so VASP's warnings of too few bands and of their order are expected. The energy is minimised until a step gains under 3 meV, or for at most 16 steps (twice, if those still gain over 30), in PBEsol from the ground state's orbitals, and then in each other functional from the last one's. That aims at the state which grows out of the ground state, though where the hole pulls an empty level down, electrons can drift into it. Charges are Bader's, from critic2, and count the hole's own. They're only a rough guide to a shift, since a hole makes its atom's basin swell, and the border between two atoms of one element moves easily. So a species' gain of Bader electrons overstates what the hole draws from the slab, most of all where its atom is bonded to the surface. A bond here is a distance within about 0.4 Å of the sum of two covalent radii.", "scale": "The calculation gives only differences, so each functional is made to match one measured line of each element, which no shift depends on: Hf 4f7/2 at 14.2 eV from the Fermi level in hafnium (as given by the X-Ray Data Booklet), with HSE06 made to match r²SCAN on HfCl4 gas instead; F 1s at 694.31 eV in HF gas (as given by Beach, 1985); O 1s at 539.9 eV in H2O gas (as given by Ozaki et al., 2016); Si 2p3/2 at 107.1 eV in SiH4 gas (our estimate from the 107.3 eV that Ozaki et al., 2016 give for Si 2p, which we take for the doublet's centre). ", "known_errors": "Our lab check was on OH, water and small molecules on oxides, half of them on TiO₂. r²SCAN missed 14 measured shifts between two lines of one element in one sample by 0.30 eV on average, or 11% of their mean size (HSE06 by 0.31 eV and PBEsol by 0.29 eV), and by 1.1 at most, and had the right sign in 14 of the 14 of 0.2 eV or more. It missed 4 distances between lines of unlike elements by 0.34 eV on average, or 0.16% (HSE06 by 0.26 eV and PBEsol by 0.53 eV), and by 0.5 at most. That met our own marks. It had no case like this one, with such a species on this sort of substrate, so these values' errors may be larger. A transition metal's own line in a compound is less sure: r²SCAN missed 6 measured shifts of Ti, Cr, Fe and Co between gases by 0.45 eV on average, or 18% (HSE06 by 0.30 eV). The scale of Hf is set in a metallic crystal, and carries over to other materials less well. On such scales r²SCAN's binding energies of gases were off from measurements by -0.1 to +0.1 eV for Sn, -1.2 to -0.3 eV for Ti, -1.1 to -0.3 eV for Cr, +0.3 to +0.4 eV for Fe and +0.2 to +0.9 eV for Co (at most 0.3%), and no other element was tested. A distance between such a line and another element's has that error too, and shifts between like compounds should be surer. On the molecules by which we chose the PAW files, r²SCAN's shifts differed on average from those of all-electron PySCF, whose whole core relaxes, by 0.04 eV for Hf (2%; 3 molecules; 0.25 eV in the final-state part alone), 0.03 eV for F (3%; 8 molecules; 0.01 eV in the final-state part alone), 0.03 eV for O (2%; 8 molecules; 0.05 eV in the final-state part alone) and 0.18 eV for Si (7%; 6 molecules; 0.11 eV in the final-state part alone). In tests on a few insulators and semiconductors, a line moved by 0.03 eV on average and 0.16 at most with the holes twice as far apart, at the same coverage (21 holes, in PBEsol); by 0.03 eV on average and 0.10 at most with a thicker slab (9 holes, in PBEsol); by 0.01 eV on average and 0.08 at most with a finer k-mesh (15 holes, in PBEsol); by 0.03 eV on average and 0.13 at most with a cutoff of 600 eV and exact projectors (9 holes, in r²SCAN). Between our thin slabs of one compound, the distance of the substrate's own lines from each other varies by up to about 0.4 eV (0.7 in SrTiO₃). No shift of a surface species from a free molecule was checked against measurements, and such a one also has the error of the face's vacuum level. The lines are for this coverage, and include the field of the species in the other cells. In three PBEsol tests outside metals, a quarter of the coverage moved a line by 0.14 to 0.37 eV, or 14 to 27% of the species' change to the vacuum level. A line also depends on its structure: bonds 0.02 Å shorter moved one molecule's Hf 4f by 0.22 eV.", "doubts_on_the_structure": ["It counts as whole, but has 1 Hf–F bond stretched by over 18%, and so has gone part of the way to a reaction."], "substrate": {"about": "Its own lines are of a hole on one atom near the clean slab's middle, which is only 5 Å under its outermost atoms, moved by their initial-state shifts to the mean of that element's atoms there.", "binding_energy_eV": {"Si 2p3/2": {"r²SCAN": 108.81, "HSE06": 108.85, "PBEsol": 108.57}, "O 1s": {"r²SCAN": 538.17, "HSE06": 538.16, "PBEsol": 538.18}}, "standard_deviation_of_those_atoms'_levels_in_r²SCAN_eV": {"Si": 0.18, "O": 0.16}, "electronic_permittivity_in_the_slab's_middle_in_r²SCAN": 2.3, "change_of_the_vacuum_level_from_the_clean_face's_in_r²SCAN_eV": -0.03}, "lines": [{"line": "Hf 4f7/2", "atom": "Hf1", "which_is": "Hf in HfF4, bonded to 4 F, and to 3 O of the surface", "atoms_like_it_with_itself": 1, "bond_lengths_ang": {"F": [1.9, 1.9, 1.93, 2.33], "surface O": [2.21, 2.33, 2.4]}, "height_over_the_clean_face's_outermost_heavy_atom_ang": -0.6, "binding_energy_eV": {"r²SCAN": 23.81, "HSE06": 23.87, "PBEsol": 23.34}, "shifts": [{"from": "free HfF4's Hf bonded to 4 F", "eV": {"r²SCAN": -1.4, "HSE06": -1.41, "PBEsol": -1.51}, "initial-state_part_in_r²SCAN_eV": 0.05, "final-state_part_in_r²SCAN_eV": -1.45}], "in_r²SCAN": {"bader_charge_without_and_with_the_hole_e": [2.74, 2.97], "species'_gain_of_bader_electrons_with_the_hole": 0.34, "correction_for_the_hole's_images_already_included_eV": 2.24}}, {"line": "F 1s", "atom": "F2", "which_is": "F in HfF4, bonded to Hf, and to Si of the surface", "atoms_like_it_with_itself": 1, "bond_lengths_ang": {"Hf": [2.33], "surface Si": [1.67]}, "height_over_the_clean_face's_outermost_heavy_atom_ang": -0.1, "binding_energy_eV": {"r²SCAN": 692.78, "HSE06": 692.75, "PBEsol": 692.69}, "shifts": [{"from": "free HfF4's F bonded to Hf", "eV": {"r²SCAN": 0.19, "HSE06": 0.15, "PBEsol": 0.07}, "initial-state_part_in_r²SCAN_eV": 0.84, "final-state_part_in_r²SCAN_eV": -0.65}], "in_r²SCAN": {"bader_charge_without_and_with_the_hole_e": [-0.82, -0.03], "species'_gain_of_bader_electrons_with_the_hole": 0.18, "correction_for_the_hole's_images_already_included_eV": 2.24}}, {"line": "F 1s", "atom": "F3", "which_is": "F in HfF4, bonded to Hf", "atoms_like_it_with_itself": 3, "bond_lengths_ang": {"Hf": [1.9]}, "height_over_the_clean_face's_outermost_heavy_atom_ang": -0.7, "binding_energy_eV": {"r²SCAN": 690.91, "HSE06": 690.87, "PBEsol": 690.86}, "shifts": [{"from": "free HfF4's F bonded to Hf", "eV": {"r²SCAN": -1.69, "HSE06": -1.73, "PBEsol": -1.76}, "initial-state_part_in_r²SCAN_eV": -0.59, "final-state_part_in_r²SCAN_eV": -1.1}], "in_r²SCAN": {"bader_charge_without_and_with_the_hole_e": [-0.69, 0.05], "species'_gain_of_bader_electrons_with_the_hole": 0.16, "range_of_the_like_atoms'_initial-state_shifts_from_this_one_eV": [-0.07, 0.22], "correction_for_the_hole's_images_already_included_eV": 2.24}}, {"line": "O 1s", "atom": "O4", "which_is": "surface O bonded to 2 Si, and to Hf of the species", "atoms_like_it_with_itself": 2, "bond_lengths_ang": {"Si": [1.63, 1.86], "species Hf": [2.21]}, "height_over_the_clean_face's_outermost_heavy_atom_ang": -1.0, "binding_energy_eV": {"r²SCAN": 537.88, "HSE06": 537.89, "PBEsol": 537.9}, "shifts": [{"from": "the substrate's own line", "eV": {"r²SCAN": -0.29, "HSE06": -0.27, "PBEsol": -0.28}, "initial-state_part_in_r²SCAN_eV": 0.05, "final-state_part_in_r²SCAN_eV": -0.34}], "in_r²SCAN": {"bader_charge_without_and_with_the_hole_e": [-1.56, -0.91], "range_of_the_like_atoms'_initial-state_shifts_from_this_one_eV": [0.0, 0.19], "correction_for_the_hole's_images_already_included_eV": 2.18}}, {"line": "Si 2p3/2", "atom": "Si5", "which_is": "surface Si bonded to 4 O, and to F of the species", "atoms_like_it_with_itself": 1, "bond_lengths_ang": {"O": [1.67, 1.69, 1.77, 1.86], "species F": [1.67]}, "height_over_the_clean_face's_outermost_heavy_atom_ang": -1.5, "binding_energy_eV": {"r²SCAN": 110.02, "HSE06": 110.12, "PBEsol": 109.69}, "shifts": [{"from": "the substrate's own line", "eV": {"r²SCAN": 1.21, "HSE06": 1.27, "PBEsol": 1.12}, "initial-state_part_in_r²SCAN_eV": 1.3, "final-state_part_in_r²SCAN_eV": -0.09}], "in_r²SCAN": {"bader_charge_without_and_with_the_hole_e": [3.23, 3.37], "correction_for_the_hole's_images_already_included_eV": 2.14}}, {"line": "O 1s", "atom": "O6", "which_is": "surface O bonded to H and Si, and to Hf of the species", "atoms_like_it_with_itself": 1, "bond_lengths_ang": {"H": [0.96], "Si": [1.68], "species Hf": [2.4]}, "height_over_the_clean_face's_outermost_heavy_atom_ang": -0.2, "binding_energy_eV": {"r²SCAN": 539.8, "HSE06": 539.78, "PBEsol": 539.7}, "shifts": [{"from": "the substrate's own line", "eV": {"r²SCAN": 1.63, "HSE06": 1.63, "PBEsol": 1.53}, "initial-state_part_in_r²SCAN_eV": 1.18, "final-state_part_in_r²SCAN_eV": 0.45}], "in_r²SCAN": {"bader_charge_without_and_with_the_hole_e": [-1.45, -0.84], "correction_for_the_hole's_images_already_included_eV": 2.27}}], "agreement_of_the_functionals": {"shifts_whose_sign_they_agree_on": 5, "shifts_whose_sign_they_disagree_on": 0, "other_shifts_within_0.1_eV_of_zero_in_one_or_more": 1, "their_mean_span": "0.10 eV, or 9% of the shifts' mean size"}, "clean_face's_top_atoms'_binding_energies_in_r²SCAN_eV": ["O bonded to H and Si, 0.3 Å deep: 538.64", "Si bonded to 4 O, 1.1 Å deep: 109.34", "O bonded to 2 Si, 1.6 Å deep: 537.91"], "structure": {"about": "In Å, with z along the outward normal. The atoms with lines are numbered, and the rest of the species and the slab's nearest atoms follow.", "cell_ang": [[12.048, 0.0, 0.0], [-0.184, 12.041, 0.0], [0.0, 0.0, 22.0]], "atoms": ["Hf1 0.00 0.00 0.00", "F2 -0.38 -2.25 0.45", "F3 1.82 -0.54 -0.11", "O4 -2.00 -0.86 -0.40", "Si5 -1.28 -2.49 -0.94", "O6 1.06 2.13 0.34", "F -0.57 1.25 -1.37", "F -0.48 0.31 1.81", "H 1.79 2.20 0.96", "Si -3.38 -0.07 -0.73", "O -0.37 -3.79 -1.47", "Si 0.56 3.51 -0.47", "O -2.79 -3.21 -0.76", "O -0.29 -1.35 -1.87", "O -3.07 1.42 -0.10", "O -4.51 -1.27 -0.46", "O -1.04 3.51 -0.22", "O 0.98 3.33 -2.04", "O -1.54 0.31 -3.69", "Si -2.56 2.93 -0.59", "O 1.45 4.81 0.07", "Si -0.25 -0.65 -3.35", "O -2.63 -1.91 -3.30", "O -3.72 0.28 -2.28", "O 1.10 0.21 -3.49", "O -2.69 3.05 -2.21", "Si 0.84 -4.28 -2.43", "Si -4.41 -2.84 -0.99", "O -2.43 -4.53 -3.24", "Si -3.01 -0.35 -3.56", "O 3.43 -0.97 -3.07", "Si 2.52 3.29 -2.57"]}, "run_times": ["the ground state of a slab in VASP, in PBEsol and then r²SCAN and then HSE06, with its answer to a field (100 atoms): 1,208 s on 16 vCPUs (AMD EPYC).", "a core hole of a slab in VASP, in PBEsol and then r²SCAN and then HSE06, 6 runs (100 atoms): 445 to 770 s each on 16 vCPUs (AMD EPYC, Intel Xeon)."]}